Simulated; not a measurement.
{"fragment": "Ti(CH3CH(CH3)OH)(CH3CH(CH3)O)3(NH2)", "formula": "TiC12H31NO4", "face": "TiN(100)", "about": "Part of a network of reactions for the thermal atomic layer deposition of TiN on itself. The slab was cut from the crystal at rev-vdW-DF2's lattice (a = 4.230 Å), and is 6.4 Å thick, with its lowest 50% of atoms held and N and Ti outermost. In rev-vdW-DF2 it had the lowest surface energy of 6 endings with the film's own formula, of 6 low-index faces that aren't polar, each in its smallest cell. In rev-vdW-DF2's tests of this slab with Cl, CO and an adatom, a finer k-mesh than the energies' moved an energy of adsorption by up to 0.03 eV (1.4%), a wider cell (where the site was the same) by 0.010 eV (0.5%), and more held layers by 0.12 eV (6.2%), where the percentages are of those energies' mean size. Its low work function can bring the program's warning of density in the vacuum, but 7.5 Å more vacuum moved the energies of NH₃, NH₂ and Br by under 0.001 eV (0.1% of their binding). Vibrations are taken on a rigid slab, so by the reduced mass the stretch of a bond to one of its N, other than H's, can be a quarter or more too low.", "method": "Plane-wave PAW DFT. rev-vdW-DF2 made the structures and vibrations, from starts that learned potentials proposed, and r²SCAN+rVV10, optB88-vdW and RPBE are single points on those structures. optB88-vdW is close kin to rev-vdW-DF2, so their agreement shows little, and RPBE has no dispersion, so it binds large fragments too weakly. A star marks what is adsorbed. Each fragment is alone in its cell on a clean face, where a film that grows is crowded and rough. Energies are electronic, with no zero-point energy unless they say so. The slab is Ti60N60, with its lowest 60 atoms held, in a cell of 1.34 nm² by 27.5 Å, with a dipole correction. Its k-mesh is 2×2 shifted for structures and 2×2 shifted for energies, which are extrapolated from a Gaussian smearing of 0.2 eV. Each energy had a search for lower electronic states. rev-vdW-DF2's also tested for a magnet, and the other methods have spin only where it found one. Free molecules and solids were relaxed in rev-vdW-DF2 too, in cells and meshes of their own, and each method has one cutoff for them and the slab. Atoms count as bonded within 1.22 times the sum of their covalent radii plus 0.1 Å, and hollows of different stacking aren't told apart. Wavenumbers are with the slab held still, so by the reduced mass the stretch of a bond to one of its atoms is too low, by up to about half where that atom is much the lighter.", "search": "The learned potential PET-MAD relaxed 112 starts, which were made by docking it at random sites. It then tried 96 changes to the lowest. Another learned potential relaxed 144 more starts. DFT relaxed 3 of the proposed structures.", "known_errors": ["Against 9 binding energies of H, O and small molecules on Ru, Rh and Ir, derived from measurements, the mean absolute error was 0.33 eV (29% of the mean size) in rev-vdW-DF2, 0.49 (43%) in r²SCAN+rVV10, 0.33 (29%) in optB88-vdW and 0.29 (25%) in RPBE. In rev-vdW-DF2, all of them were too strong. RPBE's error is mostly that of NH₃ and two alkanes, which it binds too weakly or not at all. In rev-vdW-DF2, 7 differences between them of over 0.2 eV (0.61 on average) were 25% off, and 100% had the right sign. So rev-vdW-DF2 missed our pass mark (0.2 eV and 25%, with differences under 50% off and 85% right in sign). Trends between faces are barely tested. No measured case had a halogen, a precursor or a large ligand, or was on Mo or a compound.", "In all 26 whole reactions that were checked against tabulated enthalpies (of metal halides, carbonyls and RuO₄), all four methods put the way from the gaseous precursor to the film too far uphill, by a mean 1.6 to 1.9 eV a molecule (47% to 57% of the mean size). Their spread doesn't show this error, and how it's shared among the steps is unknown.", "A random 75 early fragments were searched again, about three times as hard and from another seed. In rev-vdW-DF2 that found a state over 0.1 eV lower (3% of a mean formation energy) in 6 of them, by at most 0.8 eV. The larger ones among them had had about 50 to 65 starts on PET-MAD, where later ones have 112."], "first_starts_that_became_something_else_on_PET-MAD": {"Ti(CH3CH(CH3)O)3(NH2)* + CH3CH(CH3)OH*": 39, "Ti(CH3CH(CH3)OH)(CH3CH(CH3)O)3* + NH2*": 1}, "formation_energy_eV": {"reaction": "Ti(solid) + 12 CH4(g) + 4 H2O(g) + NH3(g) → Ti(CH3CH(CH3)OH)(CH3CH(CH3)O)3(NH2)* + 14 H2(g)", "rev-vdW-DF2": 0.43, "r²SCAN+rVV10": 0.52, "optB88-vdW": -0.46, "RPBE": 6.7, "range": "7.16 eV, 353% of their mean size (0.98 eV without RPBE)", "signs": "differ"}, "in_rev-vdW-DF2": {"bonded": "Ti to 1 N and 4 Ti; O to 1 Ti (×3); N to 1 Ti", "bonds_to_the_slab_Å": {"Ti1–N(s)": [1.95], "Ti1–Ti(s)": [2.91, 2.92, 2.97, 3.01], "O24–Ti(s)": [2.1], "O35–Ti(s)": [2.08], "O46–Ti(s)": [2.1], "N47–Ti(s)": [2.23]}, "own_bonds_Å": {"C2–C6": 1.52, "C6–C8": 1.52, "Ti1–O12": 2.43, "C6–O12": 1.44, "C14–C18": 1.53, "C18–C20": 1.53, "Ti1–O24": 1.99, "C18–O24": 1.43, "C25–C29": 1.53, "C29–C31": 1.53, "Ti1–O35": 2.01, "C29–O35": 1.42, "C36–C40": 1.53, "C40–C42": 1.52, "Ti1–O46": 2.01, "C40–O46": 1.43, "Ti1–N47": 2.16}, "bader_charge_e": -0.74, "bader_charges_e": {"Ti1": 1.93, "C2": 0.03, "C6": 0.49, "C8": 0.02, "O12": -1.12, "C14": 0.02, "C18": 0.54, "C20": -0.01, "O24": -1.16, "C25": 0.02, "C29": 0.54, "C31": -0.01, "O35": -1.17, "C36": 0.01, "C40": 0.52, "C42": 0.02, "O46": -1.17, "N47": -1.25}, "work_function_eV": {"clean": 3.18, "with_it": 2.28}, "d_band_centre_of_the_bonded_atoms_when_clean_eV": 0.79, "largest_move_of_a_slab_atom_Å": 0.19, "wavenumbers_cm-1": "39 54 59 66 68 78 82 89 90 94 106 117 129 139 142 153 156 173 186 194 204 207 231 235 244 247 254 260 272 275 283 292 312 326 333 347 361 377 396 408 415 425 429 436 439 442 475 508 528 542 552 610 641 798 814 817 819 820 892 892 895 897 898 903 906 919 928 933 936 945 1091 1092 1100 1104 1105 1108 1113 1116 1144 1145 1149 1151 1264 1308 1311 1315 1316 1321 1326 1329 1330 1332 1336 1340 1341 1345 1350 1364 1382 1413 1415 1421 1428 1430 1431 1432 1434 1435 1438 1439 1446 1456 1457 1468 1476 1478 2887 2889 2894 2907 2908 2916 2918 2923 2924 2940 2944 2948 2973 2973 2984 2984 2988 2998 3000 3006 3007 3008 3011 3012 3018 3018 3024 3038 3170 3357 3452", "poses_and_their_eV_above_it_on_the_structures_mesh": [["Ti to 1 N and 4 Ti; O to 1 Ti (×3); N to 1 Ti", 0.0], ["Ti to 1 N and 4 Ti; O to 1 Ti (×3); N to 1 Ti", 0.04], ["Ti to 1 N and 4 Ti; O to 1 Ti (×3); N to 1 Ti", 0.11]], "structure_Å": "Ti1 0.00 0.00 2.01; C2 0.87 0.43 6.35; H3 1.26 0.17 7.34; H4 1.70 0.81 5.73; H5 0.13 1.24 6.47; C6 0.21 -0.78 5.70; H7 0.97 -1.58 5.59; C8 -0.95 -1.32 6.52; H9 -1.42 -2.18 6.02; H10 -1.72 -0.54 6.66; H11 -0.61 -1.65 7.51; O12 -0.25 -0.39 4.39; H13 -0.66 -1.17 3.93; C14 2.61 2.79 3.56; H15 2.73 3.50 4.40; H16 3.04 1.82 3.86; H17 3.19 3.18 2.70; C18 1.14 2.65 3.18; H19 0.59 2.23 4.04; C20 0.52 4.01 2.85; H21 -0.47 3.88 2.39; H22 0.41 4.62 3.76; H23 1.18 4.58 2.17; O24 1.00 1.72 2.11; C25 2.67 -2.76 3.50; H26 3.08 -3.33 2.65; H27 1.66 -3.15 3.72; H28 3.31 -2.95 4.37; C29 2.62 -1.27 3.16; H30 2.22 -0.72 4.03; C31 4.01 -0.72 2.87; H32 3.95 0.30 2.46; H33 4.56 -1.38 2.17; H34 4.61 -0.67 3.80; O35 1.71 -1.06 2.08; C36 -3.62 0.02 3.43; H37 -3.01 -0.59 4.11; H38 -3.91 -0.59 2.57; H39 -4.54 0.31 3.97; C40 -2.87 1.27 2.98; H41 -3.56 1.88 2.37; C42 -2.41 2.12 4.16; H43 -1.69 1.57 4.78; H44 -3.27 2.40 4.77; H45 -1.93 3.05 3.80; O46 -1.78 0.93 2.11; N47 -1.03 -1.88 2.22; H48 -2.01 -2.01 2.50; H49 -0.52 -2.74 2.43; Ti(s) -1.12 -1.94 -0.01; Ti(s) 1.86 -1.19 0.02; Ti(s) -1.87 1.04 0.01; Ti(s) 1.11 1.80 0.02; N(s) -0.01 -0.06 0.06"}, "run_times": ["a search for a fragment's poses with the learned potential PET-MAD (169 atoms): 2,036 s on 16 vCPUs (Intel Xeon).", "relaxations with a learned potential, and not DFT (169 atoms): 37 s on one shared H100.", "rev-vdW-DF2 relaxation of a slab, 4 runs (120 to 169 atoms): 53 to 586 s each on 16 vCPUs (AMD EPYC).", "rev-vdW-DF2 single point on a slab, with a search for lower electronic states, 3 runs (120 to 169 atoms): 42 to 694 s each on 16 vCPUs (AMD EPYC).", "r²SCAN+rVV10 single point on a slab, with a search for lower electronic states, 2 runs (120 to 169 atoms): 307 to 413 s each on 16 vCPUs (Intel Xeon).", "optB88-vdW single point on a slab, with a search for lower electronic states, 2 runs (120 to 169 atoms): 55 to 58 s each on 16 vCPUs (AMD EPYC).", "RPBE single point on a slab, with a search for lower electronic states, 2 runs (120 to 169 atoms): 42 to 46 s each on 16 vCPUs (AMD EPYC).", "rev-vdW-DF2 force constants of an adsorbate by finite differences in the DFT code, 9 runs (169 atoms): 804 to 3,143 s each on 16 vCPUs (AMD EPYC, Intel Xeon)."]}